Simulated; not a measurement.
{"formula": "Fr2CuI4", "space_group": "P2_1/m", "property": "orbital make-up of the electronic states", "method": {"name": "r²SCAN+rVV10, with Löwdin's projections of the states", "program": "our DFT code", "known_error": "In our tests on 61 crystals, our DFT code and VASP agreed within 0.05 eV on a centre and 1 point on a share nine times in ten, but another choice of orbitals often changes a share by 10 to 60% of itself, and typically moves a centre by 0.1 eV, or by 0.3 for an early metal's d and 0.7 for a metal's p."}, "notes": ["Our DFT code projects the states on free atoms' orbitals, made orthogonal by Löwdin's method, and our own script averages over energy, so counts and shares are approximate.", "A shell's centre is the mean energy of the middle 80% of its filled states, over all its element's atoms, and its marks are the means around their 10% and 90% points. Its count includes its share of the bonds, so a formally empty shell has one too.", "Energies are from the valence-band top, and states are counted down to −12 eV, or −17 for I 5p. A shell may have gaps between its marks, so its centre is a mean and needn't be a level. Weight in a distant band can pull a mark far out, and the centre too.", "The shares of the highest filled and the lowest empty state are means over any states that are degenerate with them. Those within 0.3 eV can differ, since a flatter band nearby can outweigh that state.", "The rest of the states lies in shells that aren't named, such as most elements' outer s, or in no orbital, as between the atoms. Most metals' empty p shells aren't projected on, so their neighbours' counts and shares take in part of that weight.", "These states are calculated without spin–orbit coupling, which would split I 5p, and could mix or swap the make-up of the band edges.", "The remaining notes are on the crystal's structure and ground state.", "Nearly all the compounds of Fr from which the hull is built are copies of like elements' compounds, so a missing competing phase is likelier than usual.", "r²SCAN binds monovalent Cu in halides too weakly against divalent Cu and the metal, by 0.3 to 0.5 eV for each Cu atom in our tests against measurement. So it makes the real CuCl, CuBr and CuI unstable, and halides with less Cu too stable.", "The ground state's band edges weren't searched for again with spin–orbit coupling, so its gap with that may be too wide. The ground state's two gaps alone don't show whether spin–orbit coupling has inverted the bands.", "With spin–orbit coupling a gap in r²SCAN+rVV10 is usually too narrow, unless the bands are inverted, so it needn't be nearer the real one than the gap without.", "r²SCAN+rVV10 can choose the wrong magnetic order, or give one to a crystal that really has none."], "caution": "The crystal's structure or ground state is in some doubt; see the notes after the results.", "structure": {"cell": {"a": 7.768, "b": 7.522, "c": 11.128, "beta": 109.26}, "sites": [["Fr", "2e", 0.1417, 0.25, 0.3872], ["Fr", "2e", 0.3048, 0.25, 0.9714], ["Cu", "2e", 0.678, 0.25, 0.7738], ["I", "2e", 0.8335, 0.25, 0.0228], ["I", "2e", 0.915, 0.25, 0.6558], ["I", "4f", 0.4511, 0.5058, 0.6999]], "relaxed_in": "r²SCAN+rVV10", "starting_structure": "a guess, made by putting other elements into another crystal's structure, with its cell estimated from like compounds, by learned potentials and a fit to DFT's volumes"}, "values": {"filled_shells": {"Cu 3d": {"electrons_per_atom": 9.7, "centre_eV": -1.81, "lower_mark_eV": -2.8, "upper_mark_eV": -0.3}, "I 5p": {"electrons_per_atom": 5.5, "centre_eV": -1.58, "lower_mark_eV": -3.2, "upper_mark_eV": -0.4}}, "shares_within_0.3_eV_of_the_valence_band_top_percent": {"I 5p": 66, "Cu 3d": 32, "the rest": 2}, "shares_within_0.3_eV_of_the_conduction_band_bottom_percent": {"I 5p": 69, "Cu 3d": 28, "the rest": 2}, "shares_of_the_highest_filled_state_percent": {"I 5p": 69, "Cu 3d": 29, "the rest": 2}, "shares_of_the_lowest_empty_state_percent": {"I 5p": 62, "Cu 3d": 35, "the rest": 3}}, "ground_state": {"method": "r²SCAN+rVV10", "program": "our DFT code", "energy_above_hull_meV_per_atom": 11, "magnetic_order": "antiferromagnetic"}, "notes_on_the_results": {"notes": ["The remaining notes are on the crystal's structure and ground state.", "Against the structure on which the magnetic orders were first compared, the lowest one's relaxation strains the crystal by up to 1.1%.", "In r²SCAN+rVV10, a gap as narrow as this crystal's is often half the real one, or less."]}, "run_times": {"this_property": ["Our DFT code, r²SCAN+rVV10 single point with density of states (28 atoms, 3×3×3 k-mesh, 6×6×6 k-mesh for the density of states, spin-polarised): 9.8 min on 16 vCPUs (Intel Xeon)."]}}